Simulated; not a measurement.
{"formula": "Mo12FeSi3", "space_group": "Pmmm", "property": "Bader charges", "method": {"name": "r²SCAN, with Bader's analysis of the density", "program": "our DFT code", "known_error": "In our tests on over 100 crystals, our DFT code's and VASP's mean charges of an element differed by 0.01 e in the median, and by about 0.3 e at most, in perchlorates, where our DFT code's match a calculation with all the electrons."}, "notes": ["Sites are numbered by element in the order of the structure's list, and are given only where an element's atoms differ by 0.05 e or more.", "A Bader charge is not an oxidation state: in a salt it's usually smaller, and in an alloy it also counts how the atoms share the space.", "Our own script averages the atoms' charges, and gives any maximum of the density on a bond between two like atoms of a non-metal or metalloid to those atoms.", "Electrons between the atoms, as in an electride, count as an atom's unless the density has a maximum there.", "The remaining notes are on the crystal's structure and ground state.", "r²SCAN puts the magnetic metals Cr, Fe and Co too low in energy beside many of their compounds, so one that has been made can seem unstable, most of all where that element is among its competing phases.", "r²SCAN can give a metal moments that are too large, or that the real one lacks, and can choose the wrong order."], "values": {"mean_charges_e": {"Mo": 0.17, "Fe": -0.13, "Si": -0.64}, "charges_of_unlike_sites_e": {"Mo1": 0.14, "Mo2": 0.2, "Mo3": 0.15, "Mo4": 0.19, "Mo5": 0.17}, "mean_basin_volumes_Å3": {"Mo": 14.8, "Fe": 12.3, "Si": 14.7}}, "structure": {"cell": {"a": 4.89, "b": 4.891, "c": 9.788}, "sites": [["Mo", "2m", 0, 0.2482, 0], ["Mo", "2n", 0, 0.2501, 0.5], ["Mo", "2s", 0.5, 0, 0.1256], ["Mo", "2s", 0.5, 0, 0.3749], ["Mo", "4x", 0.2489, 0.5, 0.2505], ["Fe", "1f", 0.5, 0.5, 0], ["Si", "1h", 0.5, 0.5, 0.5], ["Si", "2q", 0, 0, 0.2493]], "relaxed_in": "r²SCAN", "starting_structure": "a calculated one, made by putting other elements into a structure from the Materials Project or the Crystallography Open Database and relaxing it with the learned potential PET-OMat"}, "ground_state": {"method": "r²SCAN", "program": "our DFT code", "energy_above_hull_meV_per_atom": 16, "magnetic_order": "antiferromagnetic"}, "run_times": {"this_property": ["Our DFT code, r²SCAN single point with Bader charges (32 atoms, 192 k-points, spin-polarised): 80 s on 16 vCPUs (AMD EPYC)."]}}